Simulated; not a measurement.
{"formula": "CoNiCuAl", "space_group": "F-43m", "property": "plasma frequency and Fermi velocity", "method": {"name": "r²SCAN", "program": "The DFT code and BoltzTraP2 26.3.1", "known_error": "In our tests on 28 metals, its plasma frequencies missed the measured ones by 13% in the median and were mostly too high, most of all in the magnets Fe and FeSn, at 1.7 and 2.6 times the measured."}, "notes": ["BoltzTraP2 interpolated the bands from 213 irreducible k-points. The sums over the Fermi surface are at 300 K, without spin–orbit coupling, averaged over magnetic domains. The plasma frequency is Drude's, unscreened. All electrons are taken to have one mean free path λ, which isn't calculated. Correlations that make electrons heavier are left out.", "These are the figures of the magnetic order that is given, and can change much with that order.", "The remaining notes are on the crystal's structure and ground state.", "r²SCAN puts the magnetic metals Cr, Fe and Co too low in energy beside many of their compounds, so one that has been made can seem unstable, most of all where that element is among its competing phases.", "r²SCAN can give a metal moments that are too large, or that the real one lacks, and can choose the wrong order."], "values": {"plasma_frequency_eV": 4.87, "rms_fermi_velocity_1e5_m_per_s": 5.17, "resistivity_times_mean_free_path_1e-16_ohm_m2": 11.2}, "structure": {"cell": {"a": 5.683}, "sites": [["Co", "4a", 0, 0, 0], ["Ni", "4b", 0.5, 0.5, 0.5], ["Cu", "4c", 0.25, 0.25, 0.25], ["Al", "4d", 0.75, 0.75, 0.75]], "relaxed_in": "r²SCAN", "starting_structure": "a calculated one from the Alexandria database"}, "ground_state": {"method": "r²SCAN", "program": "dft", "energy_above_hull_meV_per_atom": 108, "magnetic_order": "antiferromagnetic"}, "notes_on_the_results": {"notes": ["On their own k-mesh, these sums have 0.39 states per eV and atom at the Fermi level."]}, "run_times": {"this_property": ["r²SCAN single point with band energies, 3 runs (8 atoms, 864 k-points, spin-polarised): from 11 s (bands at 213 k-points) to 47 s (bands at 320 k-points) on 16 vCPUs, summing to 98 s.", "BoltzTraP2, band interpolation and Boltzmann transport, 2 runs (8 atoms, 12 bands): 14 s (98 irreducible k-points) and 18 s (213 irreducible k-points) on 4 vCPUs (AMD EPYC).", "Together these used 28 vCPU-minutes."]}}